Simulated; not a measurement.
{"formula": "TaV14Mo", "space_group": "Cmmm", "property": "electric field gradients and quadrupole couplings", "method": {"name": "r²SCAN", "program": "dft", "known_error": "In our tests on 74 crystals, none a known magnet or with a U, 83 quadrupole couplings lay typically 10% from the measured ones, but small ones can be far off, and in four salts with nearly degenerate d orbitals Fe's Mössbauer splittings were mostly 1.6 to 3 times too large."}, "notes": ["The gradients are for atoms at rest. Vzz is the tensor's principal value of largest size. A coupling is the size of eQVzz/h, for the isotope's tabulated quadrupole moment Q (Stone, IAEA, INDC(NDS)-0833, 2021). A site's number counts its element's sites in the structure's order.", "Spin–orbit coupling is left out, which can move the gradients at and beside Ta. In our tests it moved some heavy elements' by next to nothing, and Bi's in Bi₂Se₃ by over half.", "The remaining notes are on the crystal's structure and ground state.", "r²SCAN can give a metal moments that are too large, or that the real one lacks, and can choose the wrong order."], "caution": "Some of these results are doubtful; see the notes after them.", "structure": {"cell": {"a": 6.081, "b": 8.625, "c": 8.477}, "sites": [["Ta", "2a", 0, 0, 0], ["V", "2c", 0.5, 0, 0.5], ["V", "2d", 0, 0, 0.5], ["V", "4e", 0.25, 0.25, 0], ["V", "4f", 0.25, 0.25, 0.5], ["V", "8n", 0, 0.2467, 0.2567], ["V", "8o", 0.2559, 0, 0.258], ["Mo", "2b", 0.5, 0, 0]], "relaxed_in": "r²SCAN", "starting_structure": "a calculated one from the Alexandria database"}, "values": {"sites": {"Ta": {"Vzz_1e21_V_per_m2": -3.06, "asymmetry": 0.81, "isotope": "181Ta", "quadrupole_coupling_size_MHz": 235, "highest_NQR_line_MHz": 46.8}, "V1": {"Vzz_1e21_V_per_m2": 1.13, "asymmetry": 0.95, "Vzz_axis": "along c", "isotope": "51V", "quadrupole_coupling_size_MHz": 1.42, "highest_NQR_line_MHz": 0.274}, "V2": {"Vzz_1e21_V_per_m2": -0.35, "asymmetry": 0.44, "Vzz_axis": "at 56° to its shortest bond (to V)", "isotope": "51V", "quadrupole_coupling_size_MHz": 0.438, "highest_NQR_line_MHz": 0.092}, "V3": {"Vzz_1e21_V_per_m2": -0.8, "asymmetry": 0.5, "isotope": "51V", "quadrupole_coupling_size_MHz": 1.0, "highest_NQR_line_MHz": 0.21}, "V4": {"Vzz_1e21_V_per_m2": -1.25, "asymmetry": 0.57, "Vzz_axis": "towards a neighbouring V", "isotope": "51V", "quadrupole_coupling_size_MHz": 1.57, "highest_NQR_line_MHz": 0.326}, "V5": {"Vzz_1e21_V_per_m2": -0.4, "asymmetry": 0.8, "Vzz_axis": "at 48° to its shortest bond (to V)", "isotope": "51V", "quadrupole_coupling_size_MHz": 0.501, "highest_NQR_line_MHz": 0.1}, "V6": {"Vzz_1e21_V_per_m2": -0.47, "asymmetry": 0.88, "Vzz_axis": "at 53° to its shortest bond (to V)", "isotope": "51V", "quadrupole_coupling_size_MHz": 0.59, "highest_NQR_line_MHz": 0.116}, "Mo": {"Vzz_1e21_V_per_m2": 1.47, "asymmetry": 0.75, "isotope": "95Mo", "quadrupole_coupling_size_MHz": 0.784, "highest_NQR_line_MHz": 0.216}}}, "ground_state": {"method": "r²SCAN", "program": "dft", "energy_above_hull_meV_per_atom": 51, "magnetic_order": "antiferromagnetic"}, "notes_on_the_results": {"notes": ["At V2, a coarser mesh of k-points changes the gradient by 12%.", "At V3, a coarser mesh of k-points changes the gradient by 16%.", "At V4, a coarser mesh of k-points changes the gradient by 7%.", "At V5, a coarser mesh of k-points changes the gradient by 11%.", "At V6, a coarser mesh of k-points changes the gradient by 16%.", "By Löwdin's projections, V1's d orbitals hold 4.05 electrons, and dxy + dx²−y² − (dxz + dyz)/2 − dz² is −0.05, with z along the axis of Vzz; V3's d orbitals hold 4.00 electrons, and dxy + dx²−y² − (dxz + dyz)/2 − dz² is 0.00, with z along the axis of Vzz; V4's d orbitals hold 4.03 electrons, and dxy + dx²−y² − (dxz + dyz)/2 − dz² is +0.03, with z along the axis of Vzz. These counts move charge from anions to cations, so they compare only between sites with like neighbours, and to about 0.03 electron. A positive imbalance makes Vzz more positive, but uneven p orbitals, which aren't counted, often outweigh it.", "At Ta and Mo, a coarser mesh of k-points may change the gradient by up to a quarter, or by 0.04 × 10²¹ V/m² where it is small.", "The gradients are those of the magnetic state, whose order, uneven filling of the orbitals or slight distortion can give a site a gradient or an asymmetry that the structure's symmetry forbids. Where it makes a site's atoms differ, the largest is given. Vzz runs from −0.80 to +0.33 at V3 and from −1.25 to −0.09 at V4. An NQR line leaves out the hyperfine field of that order, which would split it.", "Where the asymmetry is near 1, Vzz's sign and axis say little.", "The remaining notes are on the crystal's structure and ground state.", "In its magnetic order, a distortion strains the crystal by up to 0.6%, which is averaged out in the structure that is given."]}, "run_times": {"this_property": ["r²SCAN single point with electric field gradients, 2 runs (32 atoms, spin-polarised): 3.5 min (140 k-points) and 7.7 min (240 k-points) on 16 vCPUs (AMD EPYC).", "r²SCAN single point (32 atoms, 480 k-points, spin-polarised): 19 min on 16 vCPUs (AMD EPYC).", "Together these used 8.1 vCPU-hours."]}}